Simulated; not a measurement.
{"formula": "Rb3CeV2O8", "space_group": "P-3m1", "property": "magnetic ground state among collinear orders", "method": {"name": "r²SCAN+U (U = 1 eV on Ce and 1 eV on V)", "program": "dft", "known_error": "On oxides and halides of Ce and uranium we have tested it on only two measured magnets, which are too few to give its error."}, "notes": ["The moments are spins alone, and a site's is that within a sphere whose radius is about 0.4 of its atom's shortest bond.", "The electrons with a U may settle in several states, and this is the lowest that a search found in this cell. The moment on Ce is the spin alone, without the orbital moment, which opposes the spin and is usually larger.", "In our tests on UO₂, CeO₂ and CeF₃, the gap in r²SCAN+U was about 1 to 3 eV too narrow (against the measured gaps in Chen and Kaltsoyannis, J. Phys. Chem. C 126, 11426, 2022; Lukens et al., Chemical Science, 2023; and Itoh et al., Journal of Luminescence, 2009)."], "caution": "Some of these results are doubtful; see the notes after them.", "values": {"magnetic_order": "ferromagnetic", "kind_of_order_is_decided_in_this_method": false, "net_moment_μB_per_formula_unit": 1.0, "magnetisation_T": 0.045, "site_moments_μB": {"Ce": 0.94}, "list_of_orders": [{"order": "spins opposed in 2/3 of the Ce–Ce pairs at 6.12 Å and all at 7.91 Å", "energy_meV_per_magnetic_atom": -0.1}, {"order": "parallel spins", "energy_meV_per_magnetic_atom": 0}, {"order": "spins opposed in none of the Ce–Ce pairs at 6.12 Å and all at 7.91 Å", "energy_meV_per_magnetic_atom": 0.0}, {"order": "spins opposed in 2/3 of the Ce–Ce pairs at 6.12 Å and none at 7.91 Å", "energy_meV_per_magnetic_atom": 0.1}]}, "structure": {"cell": {"a": 6.123, "c": 7.912}, "sites": [["Rb", "1a", 0, 0, 0], ["Rb", "2d", "1/3", "2/3", 0.3057], ["Ce", "1b", 0, 0, 0.5], ["V", "2d", "1/3", "2/3", 0.755], ["O", "2d", "1/3", "2/3", 0.9633], ["O", "6i", 0.1794, 0.8206, 0.6793]], "relaxed_in": "r²SCAN+U (U = 1 eV on Ce and 1 eV on V)", "starting_structure": "a calculated one from the Alexandria database"}, "ground_state": {"method": "r²SCAN+U", "program": "dft", "energy_above_hull_meV_per_atom": 0}, "notes_on_the_results": {"notes": ["By their coarse meshes of k-points, the list's energies can be several meV off.", "The lowest orders that were compared lie within 1 meV per magnetic atom of each other, so in this method the crystal would order only below about 10 K, if at all, unless other pairs of spins couple more strongly.", "The magnetic order is undecided, since the lowest states are too close to rank with confidence. One of them has opposed spins and no net moment, and the values are for another.", "This is the lowest state found from five collinear starts. The list's distances and energies, per Ce, are from rougher runs with fewer k-points, on the structure relaxed from parallel spins. With the full k-points, and relaxed only where that promised a gain, the best other state lies within 0.1 meV per Ce of it. The list leaves out the state without moments, which lies at +914."]}}